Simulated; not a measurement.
{"title": "Selective deposition: binding and first reactions of Hf(NEtMe)₄ [tetrakis(ethylmethylamido)hafnium] on bare Cu(100)", "notation": "A star marks what is bound to the surface. NEtMe is ethylmethylamido.", "series": [{"series": "Selective deposition: Hf(NEtMe)₄ [tetrakis(ethylmethylamido)hafnium] on each surface", "what_changes": "the surface"}, {"series": "Selective deposition: each precursor on bare Cu(100)", "what_changes": "the precursor"}], "method": {"slab": "The slab was cut from the bulk crystal, with 4 atomic layers. The lowest 2 are held at the bulk's places. For this record DFT relaxed all but the 32 held atoms of the slab's 64 (Cu₆₄), in a periodic cell of 10.07 by 10.07 Å at 90° (1.01 nm²) that is 27.5 Å high.", "dft": "Plane-wave PAW DFT, with a cutoff of 510 eV (around which the plane waves fade out), a 4×4 mesh of k-points shifted from Γ by 0.5 and 0.5 of a step, Gaussian smearing of 0.2 eV and a dipole correction. Each gas is one molecule in a box, at the same cutoff. Structures were converged on r²SCAN+rVV10's own forces, to 0.03 eV/Å unless a doubt says otherwise, by our optimiser, in which a learned potential only chooses the next point. Each energy is then a single point with a search for lower electronic states, magnetic ones included. The values in optB88-vdW, rev-vdW-DF2 and RPBE are such single points on r²SCAN+rVV10's structures, and not those methods' own minima or saddles. RPBE has no dispersion term, so can put a state that dispersion binds, as it does a large adsorbed molecule, far too high.", "search_for_poses": "Poses of the whole molecule were proposed by the learned potential PET-MAD-S 1.6.0 and another learned potential, from 240 starts and by brief heating. DFT relaxed 6 of the lowest. The bound state is the lowest that stayed whole, of those and of the reactions' own starts, and a lower one may exist.", "search_for_reactions": "The sorts of reaction were chosen by rule, from the molecule's groups and the face's sites. Each was searched with the potential PET-MAD (PET-MAD-S 1.6, learned from r²SCAN without spin), with D3(BJ) added, from many docked starts at a few sites of each kind and from the lowest poses, by climbing from half-made bonds and by driving them. DFT followed the likeliest paths of the likeliest sorts, going by their tops and by how firmly their products are held. A product is its own path's, and a lower one may lie at another site. A saddle has a negative curvature in DFT, and was followed down on both sides. No barrier was searched for between the gas, the bound state and a path's own start. A lower path, or another reaction altogether, may exist.", "warnings": "The optimiser's points go through the program's interface for dynamics, which can warn of a trajectory's energy whenever the search jumps to an unrelated structure. A real change of electronic state at a given structure shows against its single point, and is then listed as a doubt.", "states": "All of these are r²SCAN+rVV10's, unless a key names another method. An atom's number is its place in the cell, and a bonded neighbour is any atom within about 1.3 times the sum of the covalent radii, which at a saddle can be a mere contact. Energies count from the surface before the step, with any arriving gas far away. An imaginary wavenumber is from DFT's curvature along a direction that the optimiser's model gave, so its size is a lower limit. Where a molecule has no bound empty level, its LUMO is a state of its box. A d band's centre is taken from 10 eV below the Fermi level to 5 eV above. The dipole is the whole cell's, and is positive where its positive end is on top. Lists of vibrations hold the other atoms still, and so can give a smaller imaginary one. Positions are those of the molecule and the atoms that hold it, with the vacuum along +z."}, "known_errors": ["This method's transition states missed our check against measurements: r²SCAN+rVV10 put 18 of 19, mostly of small molecules on silicon and metals, lower against the gas than experiments do, and was off by 0.38 eV on average (76% of their mean size, or 3.7 decades in a rate at 250 °C), and rev-vdW-DF2 by 0.30 eV (59%). A second check judged r²SCAN+rVV10's mean errors by pass marks that we fixed beforehand. Its measurements are mostly of small molecules, and its desorptions mostly of weakly bound ones, near 200 K. The 55 free-energy barriers to desorption from metals were 22% off, mostly too high, which passes, but is no better than guessing one value for all (rev-vdW-DF2 was 30% off, mostly too low, and misses). Without Au and Ag r²SCAN+rVV10's error is 32%, which would miss. The 31 on bare oxides and graphite were 18% off, which passes (rev-vdW-DF2 was 29% off, and misses). The 20 prefactors of desorption were 1.5 decades off, mostly too high, which only just passes, but is no better than guessing one value for all. The 16 free-energy barriers to a first reaction on metals were 26% off, mostly too low, which misses (rev-vdW-DF2 was 26% off, mostly too low, and misses). The 14 free-energy barriers to a layer's decomposition on metals were 51% off, mostly too high, which misses, and is no better than guessing one value for all (rev-vdW-DF2 was 50% off, and misses). The worst was four times too high, in a perfect layer that left its fragments no free site, and 3 more layers gave no value. The 10 chances that a precursor reacts at a collision were 4.2 decades off, too high in 8, which misses, and is no better than guessing one value for all (rev-vdW-DF2 was 4.0 decades off, too high in 8, and misses). About half of those references are our estimates from the dose that saturates a face, whereas the calculation is for its best site. The 12 chances that H₂ or CH₄ reacts at a collision with a metal were 1.6 decades off, too high in 12, which passes (rev-vdW-DF2 was 1.0 decades off, too high in 10, and passes). The 43 full layers' densities were 27% off, which misses. On metals the outcome was right for 42 of 43 molecules that react on heating, and 18 of 27 that leave whole, which misses. Another 5 of its slowest cases hadn't ended. No rate was checked for a precursor of Mo, Ru or Hf, on a native oxide, or for any precursor on a layer.", "In r²SCAN+rVV10, 39 bound states moved by 0.02 eV on average (1% of the binding), and by 0.2 eV at most. The tops of 34 fastest reactions moved by 0.11 eV (11% of the barrier): four were lower by 0.1 to 0.5 eV, and three were higher, the worst by 0.8 and 1.2 eV. Once a slower reaction's top fell by 0.5 eV, which made it the fastest. Both searches share their potentials and their rules for sites, so they can miss the same path.", "Outside the rates, energies are electronic ones, extrapolated to no smearing, with no zero-point, thermal or entropy terms and no spin–orbit coupling. They hold for this slab and coverage, and the slab's size wasn't varied for this case.", "The face is one ideal slab, without steps, defects or impurities other than any that its description names, and it carries one such molecule in each cell.", "These are calculated steps on ideal slabs, and no forecast of whether or where a film grows, even where the methods agree. A rule that we built on such steps called 22 of 50 published cases of selective deposition rightly (44%), where always saying “no selectivity” gets 25."], "doubts": ["Some of these results are doubtful; see the notes after them."], "binding": {"value": {"quantity": "adsorption energy, which is negative where it binds. With its sign turned it's the barrier to desorption, if none lies in the way of adsorption", "eV": {"r²SCAN+rVV10": -2.22, "optB88-vdW": -1.82, "rev-vdW-DF2": -1.56, "RPBE": 1.67}, "agreement": "The slab's 3 methods with dispersion agree on the sign, and span 0.66 eV, or 30% of r²SCAN+rVV10's value. RPBE, without dispersion, has the opposite sign to r²SCAN+rVV10."}, "relaxed_poses_above_the_lowest_in_r²SCAN+rVV10_eV": "0.00, 0.01, 0.12, 0.19, 0.25, 0.30. These are the relaxations' own energies, before any search for a lower magnetic state.", "held_by": "3 bonds between its Hf and the face's Cu and 2 bonds between its N and the face's Cu", "shortest_distances_Å": {"its Hf to the face's Cu": 2.91, "its N to the face's Cu": 2.11}, "its_most_stretched_bond": "Hf–N, by 6%", "states": {"the surface alone": {"bonded_neighbours_Å": {"Cu52": "8 Cu at 2.49 to 2.52", "Cu64": "8 Cu at 2.49 to 2.52"}, "bader_charges_e": {"Cu52": -0.02, "Cu64": -0.02}, "work_function_eV": 4.66, "d_band_centres_from_the_fermi_level_eV": {"Cu52": -2.52, "Cu64": -2.52}, "dipole_e_Å": 0.01}, "the free molecule": {"bonded_neighbours_Å": {"Hf65": "N80 2.03, N68 2.04, N104 2.05, N92 2.05", "N104": "C103 1.45, C105 1.45, Hf65 2.05"}, "bader_charges_e": {"Hf65": 2.41, "N104": -1.27}, "homo_lumo_gap_eV": {"r²SCAN+rVV10": 4.32}}, "the bound molecule": {"bonded_neighbours_Å": {"Cu52": "8 Cu at 2.46 to 2.52, Hf65 2.91", "Cu64": "N104 2.11, 8 Cu at 2.52 to 2.69, Hf65 3.11", "Hf65": "N92 2.04, N80 2.07, N104 2.16, N68 2.16, C93 2.84, Cu52 2.91, Cu51 3.07, Cu64 3.11", "N104": "C105 1.47, C103 1.47, Cu64 2.11, Hf65 2.16"}, "bader_charges_e": {"Cu52": -0.16, "Cu64": 0.14, "Hf65": 2.35, "N104": -1.21, "sum over the atoms from the gas": -0.01}, "work_function_eV": 3.19, "dipole_e_Å": 0.81}}, "vibrations": {"method": "r²SCAN+rVV10, harmonic, with imaginary wavenumbers written as negative", "moving_atoms": "C12H32HfN4", "zero_point_energy_less_the_reactants_eV": 0.04, "wavenumbers_per_cm": [3111, 3110, 3104, 3102, 3096, 3091, 3091, 3089, 3087, 3071, 3069, 3051, 3041, 3031, 3021, 3020, 3019, 2996, 2989, 2976, 2966, 2937, 2925, 2924, 2912, 2910, 2909, 2894, 2844, 2840, 2825, 2782, 1509, 1502, 1498, 1494, 1492, 1491, 1487, 1485, 1480, 1478, 1477, 1471, 1470, 1462, 1461, 1459, 1457, 1444, 1440, 1433, 1429, 1423, 1418, 1413, 1397, 1384, 1383, 1375, 1373, 1367, 1352, 1351, 1334, 1317, 1315, 1310, 1234, 1228, 1203, 1200, 1158, 1143, 1135, 1132, 1129, 1124, 1113, 1104, 1092, 1089, 1088, 1084, 1074, 1062, 1052, 1047, 1035, 997, 980, 964, 890, 883, 851, 840, 798, 798, 790, 788, 561, 522, 516, 509, 486, 453, 433, 417, 361, 359, 338, 332, 313, 306, 305, 304, 290, 286, 270, 261, 240, 234, 229, 219, 205, 196, 183, 179, 177, 171, 169, 162, 154, 127, 119, 114, 107, 97, 93, 80, 72, 69, 60, 50, 39, 32, 31]}, "positions_Å": "Cu51 4.97 0.08 11.57; Cu52 5.11 2.57 11.33; Cu64 2.60 2.45 11.57; Hf65 4.37 1.80 14.05; C66 6.63 -0.85 15.54; C67 6.37 -0.49 14.08; N68 4.96 -0.25 13.70; C69 4.18 -1.44 14.01; H70 6.18 -0.12 16.21; H71 6.25 -1.84 15.78; H72 7.71 -0.87 15.71; H73 6.77 -1.30 13.44; H74 6.95 0.40 13.81; H75 3.17 -1.37 13.62; H76 4.64 -2.33 13.52; H77 4.14 -1.65 15.08; C78 5.70 2.09 18.04; C79 4.60 2.59 17.10; N80 4.18 1.62 16.10; C81 3.45 0.53 16.72; H82 6.61 1.86 17.49; H83 5.40 1.20 18.60; H84 5.94 2.87 18.77; H85 3.73 2.88 17.71; H86 4.96 3.49 16.60; H87 4.09 -0.11 17.34; H88 3.00 -0.12 15.97; H89 2.64 0.91 17.36; C90 8.00 2.48 14.77; C91 7.07 3.66 14.59; N92 5.70 3.34 14.24; C93 4.95 4.58 14.19; H94 8.21 2.00 13.81; H95 7.59 1.75 15.46; H96 8.95 2.83 15.17; H97 7.05 4.25 15.52; H98 7.48 4.33 13.82; H99 4.98 5.12 15.16; H100 3.90 4.43 13.93; H101 5.37 5.27 13.43; C102 1.65 3.91 15.57; C103 1.63 3.61 14.08; N104 2.33 2.38 13.66; C105 1.52 1.22 14.07; H106 1.03 4.79 15.77; H107 2.66 4.11 15.93; H108 1.25 3.08 16.17; H109 2.05 4.46 13.53; H110 0.59 3.54 13.72; H111 0.57 1.19 13.51; H112 1.29 1.23 15.14; H113 2.03 0.28 13.83"}, "reactions": [{"sort": "scission of one of its C–H bonds", "equation": "Hf(NEtMe)₄ → C₁₂H₃₁HfN₄* + H*, by C–H scission", "reacting_bonds": {"where_the_path's_search_began": "at a C bonded to three H and one N, over one Cu atom", "bonds_to_break": ["C69–H76"], "pairs_that_the_search_drew_together": ["H76–Cu60", "C69–Cu60"]}, "outcome": "One saddle was found on the path. The product has a lower form, which a learned potential found and DFT relaxed, and the way to it wasn't calculated. The reaction energy is that form's.", "doubts": ["Some of these results are doubtful; see the notes after them."], "values": [{"quantity": "barrier, from the bound molecule to the highest saddle", "eV": {"r²SCAN+rVV10": 0.99, "optB88-vdW": 1.08, "rev-vdW-DF2": 1.0, "RPBE": 1.14}, "agreement": "The slab's 3 methods with dispersion span 0.09 eV, or 9% of r²SCAN+rVV10's value."}, {"quantity": "energy of the highest saddle, from the reactants apart", "eV": {"r²SCAN+rVV10": -1.23, "optB88-vdW": -0.74, "rev-vdW-DF2": -0.56, "RPBE": 2.81}, "agreement": "The slab's 3 methods with dispersion agree on the sign, and span 0.67 eV, or 54% of r²SCAN+rVV10's value. RPBE, without dispersion, has the opposite sign to r²SCAN+rVV10."}, {"quantity": "reaction energy with all the products on the surface, from the reactants apart", "eV": {"r²SCAN+rVV10": -1.98, "optB88-vdW": -1.34, "rev-vdW-DF2": -1.19, "RPBE": 2.21}, "agreement": "The slab's 3 methods with dispersion agree on the sign, and span 0.79 eV, or 40% of r²SCAN+rVV10's value. RPBE, without dispersion, has the opposite sign to r²SCAN+rVV10."}], "states": [{"state": "the path's start", "is": "a minimum", "energy_eV": -2.21, "lengths_Å": {"C69–H76": 1.1, "H76–Cu60": 2.62, "C69–Cu60": 2.81}, "bonded_neighbours_Å": {"Cu60": "8 Cu at 2.43 to 2.54", "C69": "H75 1.10, H77 1.10, H76 1.10, N68 1.46", "H76": "C69 1.10"}, "bader_charges_e": {"Cu60": 0.0, "C69": 0.34, "H76": 0.0, "sum over the atoms from the gas": -0.02}, "work_function_eV": 3.12, "dipole_e_Å": 0.85, "other_bonds_since_the_reactants": "Cu52–Hf65, Cu55–Hf65, Cu55–N104, Cu56–Hf65 and Cu56–N68 formed"}, {"state": "the saddle", "is": "a saddle", "energy_eV": -1.23, "lengths_Å": {"C69–H76": 1.84, "H76–Cu60": 1.6, "C69–Cu60": 2.19}, "imaginary_wavenumber_per_cm": 538, "bonded_neighbours_Å": {"Cu60": "H76 1.60, C69 2.19, 8 Cu at 2.50 to 2.58", "C69": "H75 1.09, H77 1.09, N68 1.39, Cu60 2.19", "H76": "Cu60 1.60, Cu57 1.67"}, "bader_charges_e": {"Cu60": 0.17, "C69": 0.31, "H76": -0.17, "sum over the atoms from the gas": -0.16}, "work_function_eV": 3.1, "dipole_e_Å": 0.86, "other_bonds_since_the_reactants": "Cu52–Hf65, Cu55–Hf65, Cu55–N104, Cu56–Hf65, Cu56–N68 and Cu57–H76 formed"}, {"state": "the path's end", "is": "a minimum", "energy_eV": -1.83, "lengths_Å": {"C69–H76": 2.86, "H76–Cu60": 2.04, "C69–Cu60": 2.03}, "bonded_neighbours_Å": {"Cu60": "C69 2.03, 8 Cu at 2.51 to 2.62", "C69": "H75 1.09, H77 1.09, N68 1.44, Cu60 2.03", "H76": "Cu61 1.70, Cu64 1.79"}, "bader_charges_e": {"Cu60": 0.15, "C69": 0.16, "H76": -0.3, "sum over the atoms from the gas": -0.47}, "work_function_eV": 3.22, "dipole_e_Å": 0.8, "other_bonds_since_the_reactants": "Cu52–Hf65, Cu55–Hf65, Cu55–N104, Cu56–Hf65, Cu56–N68, Cu61–H76 and Cu64–H76 formed"}, {"state": "the settled product", "bonded_neighbours_Å": {"Cu60": "C69 2.01, 8 Cu at 2.49 to 2.56", "C69": "H75 1.09, H77 1.09, N68 1.44, Cu60 2.01", "H76": "Cu57 1.85"}, "bader_charges_e": {"Cu60": 0.11, "C69": 0.16, "H76": -0.32}, "work_function_eV": 3.19, "dipole_e_Å": 0.81}], "vibrations_at_its_top": {"method": "r²SCAN+rVV10, harmonic, with imaginary wavenumbers written as negative", "moving_atoms": "C12H32CuHfN4", "zero_point_energy_less_the_reactants_eV": -0.16, "wavenumbers_per_cm": [3149, 3116, 3103, 3101, 3095, 3094, 3094, 3091, 3090, 3083, 3068, 3063, 3063, 3051, 3048, 3030, 3024, 3020, 3019, 2976, 2940, 2936, 2932, 2929, 2919, 2910, 2905, 2872, 2842, 2821, 2780, 1509, 1497, 1495, 1491, 1489, 1485, 1481, 1481, 1479, 1473, 1471, 1468, 1462, 1459, 1458, 1455, 1450, 1444, 1438, 1426, 1421, 1416, 1389, 1384, 1382, 1382, 1375, 1369, 1367, 1360, 1343, 1333, 1314, 1305, 1303, 1226, 1226, 1215, 1199, 1183, 1157, 1143, 1130, 1125, 1122, 1121, 1109, 1091, 1088, 1085, 1082, 1071, 1061, 1041, 1032, 1021, 1005, 995, 962, 886, 879, 865, 852, 804, 803, 793, 788, 779, 609, 560, 532, 520, 504, 490, 482, 423, 405, 369, 345, 330, 314, 305, 294, 292, 279, 275, 269, 259, 251, 228, 221, 215, 200, 198, 187, 185, 176, 167, 161, 159, 154, 143, 140, 136, 122, 113, 109, 105, 96, 85, 78, 70, 67, 62, 57, 54, 35, 31, -545]}, "positions_Å": {"the saddle": "Cu52 -5.00 2.47 11.42; Cu55 -2.60 -0.06 11.57; Cu56 -2.52 2.53 11.47; Cu57 0.02 5.08 11.31; Cu60 0.07 2.56 11.46; Hf65 -3.46 1.51 13.96; C66 -1.81 4.70 15.42; C67 -2.14 4.31 13.99; N68 -1.87 2.92 13.61; C69 -0.50 2.64 13.57; H70 -2.44 4.15 16.13; H71 -0.76 4.52 15.67; H72 -2.00 5.77 15.55; H73 -1.55 4.96 13.30; H74 -3.18 4.53 13.77; H75 -0.23 1.59 13.56; H76 0.27 3.84 12.40; H77 0.12 3.22 14.24; C78 -4.31 2.67 17.93; C79 -4.16 1.45 17.02; N80 -3.13 1.57 16.00; C81 -1.81 1.52 16.61; H82 -4.58 3.55 17.35; H83 -3.39 2.89 18.48; H84 -5.10 2.49 18.67; H85 -3.95 0.57 17.65; H86 -5.12 1.26 16.54; H87 -1.62 2.36 17.28; H88 -1.02 1.55 15.85; H89 -1.67 0.60 17.19; C90 -5.62 4.42 14.61; C91 -6.30 3.08 14.54; N92 -5.45 1.97 14.14; C93 -6.24 0.75 14.21; H94 -5.27 4.74 13.62; H95 -4.77 4.41 15.30; H96 -6.33 5.18 14.95; H97 -6.75 2.84 15.52; H98 -7.15 3.15 13.82; H99 -5.65 -0.13 13.92; H100 -7.09 0.78 13.49; H101 -6.65 0.58 15.21; C102 -4.03 -1.89 15.43; C103 -3.65 -1.69 13.96; N104 -2.80 -0.52 13.67; C105 -1.47 -0.81 14.23; H106 -4.64 -2.79 15.52; H107 -4.60 -1.05 15.82; H108 -3.15 -2.01 16.07; H109 -4.57 -1.62 13.36; H110 -3.14 -2.60 13.60; H111 -1.09 -1.75 13.80; H112 -1.49 -0.90 15.32; H113 -0.75 -0.04 13.96", "the settled product": "Cu55 -2.60 -0.05 11.56; Cu56 -2.48 2.55 11.50; Cu57 0.04 5.07 11.31; Cu60 0.05 2.54 11.41; Hf65 -3.42 1.55 13.96; C66 -1.84 4.76 15.32; C67 -2.26 4.32 13.92; N68 -1.90 2.95 13.54; C69 -0.48 2.82 13.33; H70 -2.42 4.22 16.08; H71 -0.78 4.58 15.50; H72 -2.02 5.83 15.43; H73 -1.78 5.02 13.19; H74 -3.33 4.46 13.79; H75 -0.05 1.92 13.78; H76 1.25 6.28 12.00; H77 0.07 3.69 13.71; C78 -4.34 2.67 17.90; C79 -4.10 1.45 17.02; N80 -3.07 1.62 16.00; C81 -1.75 1.66 16.59; H82 -4.66 3.52 17.30; H83 -3.44 2.96 18.44; H84 -5.11 2.46 18.64; H85 -3.83 0.59 17.66; H86 -5.04 1.19 16.53; H87 -1.62 2.50 17.29; H88 -0.98 1.77 15.83; H89 -1.54 0.74 17.16; C90 -5.73 4.45 14.60; C91 -6.34 3.07 14.50; N92 -5.43 2.01 14.10; C93 -6.14 0.75 14.17; H94 -5.40 4.80 13.61; H95 -4.89 4.48 15.29; H96 -6.49 5.16 14.94; H97 -6.77 2.80 15.48; H98 -7.19 3.10 13.80; H99 -5.50 -0.10 13.90; H100 -6.98 0.71 13.45; H101 -6.55 0.56 15.18; C102 -3.85 -1.86 15.46; C103 -3.51 -1.68 13.98; N104 -2.74 -0.47 13.65; C105 -1.38 -0.63 14.18; H106 -2.96 -1.91 16.09; H107 -4.39 -2.80 15.59; H108 -4.48 -1.05 15.83; H109 -4.43 -1.69 13.39; H110 -2.94 -2.56 13.63; H111 -0.91 -1.52 13.74; H112 -1.36 -0.73 15.27; H113 -0.75 0.22 13.91"}, "notes_on_the_results": {"doubts": ["In the saddle the molecule comes within 2.6 Å of its periodic image, so the values are those of a crowded layer."]}}, {"sort": "scission of its Hf–NEtMe bond", "equation": "Hf(NEtMe)₄ → Hf(NEtMe)₃* + NEtMe*", "reacting_bonds": {"where_the_path's_search_began": "with only the ligand brought to a Cu atom bonded to eight Cu", "bonds_to_break": ["Hf65–N68"], "pairs_that_the_search_drew_together": ["N68–Cu49"]}, "outcome": "One saddle was found on the path. The product has a lower form, which a learned potential found and DFT relaxed, and the way to it wasn't calculated. The reaction energy is that form's.", "doubts": ["Some of these results are doubtful; see the notes after them."], "values": [{"quantity": "barrier, from the bound molecule to the highest saddle", "eV": {"r²SCAN+rVV10": 0.43, "optB88-vdW": 0.53, "rev-vdW-DF2": 0.53, "RPBE": 0.76}, "agreement": "The slab's 3 methods with dispersion span 0.10 eV, or 23% of r²SCAN+rVV10's value."}, {"quantity": "energy of the highest saddle, from the reactants apart", "eV": {"r²SCAN+rVV10": -1.78, "optB88-vdW": -1.29, "rev-vdW-DF2": -1.03, "RPBE": 2.44}, "agreement": "The slab's 3 methods with dispersion agree on the sign, and span 0.75 eV, or 42% of r²SCAN+rVV10's value. RPBE, without dispersion, has the opposite sign to r²SCAN+rVV10."}, {"quantity": "reaction energy with all the products on the surface, from the reactants apart", "eV": {"r²SCAN+rVV10": -2.49, "optB88-vdW": -2.08, "rev-vdW-DF2": -1.79, "RPBE": 1.57}, "agreement": "The slab's 3 methods with dispersion agree on the sign, and span 0.70 eV, or 28% of r²SCAN+rVV10's value. RPBE, without dispersion, has the opposite sign to r²SCAN+rVV10."}], "states": [{"state": "the saddle", "is": "a saddle", "energy_eV": -1.78, "lengths_Å": {"Hf65–N68": 2.64, "N68–Cu49": 2.13}, "imaginary_wavenumber_per_cm": 27, "bonded_neighbours_Å": {"Cu49": "N68 2.13, 8 Cu at 2.47 to 2.65, Hf65 2.82", "Hf65": "N80 2.03, N92 2.05, N104 2.18, N68 2.64, Cu49 2.82, Cu61 2.89, Cu64 2.94, Cu52 3.26", "N68": "C69 1.46, C67 1.48, Cu49 2.13, Cu50 2.26, Hf65 2.64"}, "bader_charges_e": {"Cu49": 0.06, "Hf65": 2.28, "N68": -1.17, "sum over the atoms from the gas": -0.08}, "work_function_eV": 3.16, "dipole_e_Å": 0.83, "other_bonds_since_the_reactants": "Cu50–N68, Cu52–Hf65, Cu61–Hf65, Cu64–Hf65 and Cu64–N104 formed"}, {"state": "the settled product", "bonded_neighbours_Å": {"Cu49": "N68 2.00, 8 Cu at 2.51 to 2.60", "Hf65": "N80 2.02, N92 2.03, N104 2.11, Cu60 2.73, Cu64 2.82, Cu59 2.89, Cu63 3.16, C81 2.87", "N68": "C69 1.46, C67 1.47, Cu50 2.00, Cu49 2.00"}, "bader_charges_e": {"Cu49": 0.21, "Hf65": 2.19, "N68": -1.09}, "work_function_eV": 3.23, "dipole_e_Å": 0.8}], "notes_on_the_results": {"doubts": ["In the saddle the molecule comes within 2.3 Å of its periodic image, so the values are those of a crowded layer."]}}], "rates": {"about": "Rates are by transition-state theory, from each named method's energies on r²SCAN+rVV10's structures, with a value for each temperature. The spread is the range of the methods' logarithms. rev-vdW-DF2 and optB88-vdW are close kin, so their agreement shows little. Gases are ideal, with their translation, rigid rotation, symmetry number and spin. Calculated vibrations are r²SCAN+rVV10's harmonic ones, of the whole molecule and of the surface's light atoms that it engages. A small imaginary one counts as real, and any under 50 cm⁻¹ is raised to that. Every site is taken to cover 0.2 nm², to match the calculated one, to ignore its neighbours and to trap each molecule that strikes it while it's empty. Desorption follows from that by detailed balance. “At once” marks a constant over kT/h, about 10¹³ s⁻¹, where this theory fails and no spread is given. A reaction's rate is how fast an unreacted site is converted for good, if that were its only reaction. A product can fall back until its by-product leaves, or until a further step uses it up, which is assumed to take a second. Only the time that a site spends unreacted is counted, so a rate can exceed that step's. An H atom that splits off an arriving molecule on a metal is assumed not to return. The rate includes the wait for a molecule, so it can't exceed the collisions, and methods that all reach that limit may still differ on the barrier. Tunnelling, other conformers and a weakly bound molecule's free gliding are left out, so the spread isn't the whole error. These are single steps on an ideal face, and not rates of growth.", "celsius": [150, 250, 350, 450], "gas_pressure_Pa": 10, "log10_collisions_with_a_site_per_second": [4.1, 4.1, 4.0, 4.0], "the_whole_molecule": {"vibrations": "calculated", "entropy_of_adsorption_J_per_mol_K_at_250_C_and_1_bar": -285, "desorption": {"log10_prefactor_per_second_at_250_C": 22.7, "arrhenius_activation_energy_eV_at_250_C": {"r²SCAN+rVV10": 2.16, "rev-vdW-DF2": 1.5, "optB88-vdW": 1.75}, "log10_rate_constant_per_second": {"r²SCAN+rVV10": [-3.0, 1.9, 5.2, 7.6], "rev-vdW-DF2": [4.9, 8.3, 10.6, 12.2], "optB88-vdW": [1.8, 5.8, 8.5, 10.4], "spread": [7.9, 6.4, 5.4, 4.6]}}, "log10_share_of_sites_taken_if_it_did_not_react": {"r²SCAN+rVV10": [0.0, 0.0, -1.3, -3.6], "rev-vdW-DF2": [-0.8, -4.2, -6.6, -8.2], "optB88-vdW": [0.0, -1.8, -4.5, -6.4], "spread": [0.8, 4.2, 5.3, 4.6]}}, "reactions": [{"equation": "Hf(NEtMe)₄ → C₁₂H₃₁HfN₄* + H*, by C–H scission", "note": "By r²SCAN+rVV10 at 150 °C its H could return within a second, so its rate holds only if that H is carried off.", "vibrations": "calculated", "over_its_transition_state_from_the_bound_molecule": {"log10_prefactor_per_second_at_250_C": 13.6, "arrhenius_activation_energy_eV_at_250_C": {"r²SCAN+rVV10": 0.83, "rev-vdW-DF2": 0.84, "optB88-vdW": 0.93}, "log10_rate_constant_per_second": {"r²SCAN+rVV10": [3.7, 5.6, 6.9, 7.8], "rev-vdW-DF2": [3.6, 5.5, 6.8, 7.8], "optB88-vdW": [2.6, 4.7, 6.1, 7.2], "spread": [1.1, 0.9, 0.8, 0.6]}}, "log10_reverse_rate_constant_per_second": {"r²SCAN+rVV10": [3.6, 5.4, 6.7, 7.6], "rev-vdW-DF2": [5.1, 6.7, 7.7, 8.5], "optB88-vdW": [5.3, 6.8, 7.9, 8.6], "spread": [1.7, 1.4, 1.2, 1.0]}, "log10_chance_that_a_colliding_molecule_reacts_before_it_leaves": {"r²SCAN+rVV10": [0.0, 0.0, 0.0, -0.2], "rev-vdW-DF2": [-1.3, -2.8, -3.8, -4.5], "optB88-vdW": [-0.1, -1.1, -2.4, -3.2], "spread": [1.3, 2.8, 3.8, 4.3]}, "log10_rate_per_site_per_second_if_it_were_the_only_reaction": {"r²SCAN+rVV10": [3.6, 4.0, 4.0, 3.8], "rev-vdW-DF2": [2.7, 1.3, 0.2, -0.5], "optB88-vdW": [2.6, 2.9, 1.7, 0.8], "spread": [1.0, 2.7, 3.8, 4.3]}}, {"equation": "Hf(NEtMe)₄ → Hf(NEtMe)₃* + NEtMe*", "note": "By r²SCAN+rVV10 at 350 °C its product mostly falls back, so its rate rests on the assumed further step, and would be higher if that is quicker, as when its parts move apart on the metal or one of them desorbs.", "vibrations": "calculated", "over_its_transition_state_from_the_bound_molecule": {"log10_prefactor_per_second_at_250_C": 12.4, "arrhenius_activation_energy_eV_at_250_C": {"r²SCAN+rVV10": 0.43, "rev-vdW-DF2": 0.52, "optB88-vdW": 0.52}, "log10_rate_constant_per_second": {"r²SCAN+rVV10": [7.3, 8.3, 9.0, 9.4], "rev-vdW-DF2": [6.2, 7.4, 8.2, 8.8], "optB88-vdW": [6.2, 7.4, 8.2, 8.8], "spread": [1.1, 0.9, 0.8, 0.6]}}, "log10_reverse_rate_constant_per_second": {"r²SCAN+rVV10": [2.8, 4.4, 5.5, 6.3], "rev-vdW-DF2": [2.2, 3.9, 5.1, 6.0], "optB88-vdW": [1.7, 3.6, 4.8, 5.7], "spread": [1.1, 0.8, 0.7, 0.6]}, "log10_rate_of_first_reaching_its_product_per_site_per_second": {"r²SCAN+rVV10": [4.1, 4.1, 4.0, 4.0], "rev-vdW-DF2": [4.1, 3.1, 1.6, 0.5], "optB88-vdW": [4.1, 4.0, 3.5, 2.3], "spread": [0.0, 1.0, 2.4, 3.5]}, "log10_rate_per_site_per_second_if_it_were_the_only_reaction": {"r²SCAN+rVV10": [4.0, 3.6, 2.2, -0.5], "rev-vdW-DF2": [3.2, -0.8, -3.5, -5.4], "optB88-vdW": [3.9, 2.0, -1.1, -3.4], "spread": [0.8, 4.4, 5.7, 4.9]}}]}, "notes_on_the_results": {"doubts": ["The bound molecule comes within 2.3 Å of its periodic image, so its energy includes that contact."]}, "run_times": ["placing of the adsorbate's starts, by geometry alone: 8 s on 4 vCPUs (AMD EPYC).", "relaxations with a learned potential, and not DFT, 2 runs (113 atoms): 1 to 42 s each on one shared H100.", "anneals by molecular dynamics, and relaxations with a learned potential, and not DFT, 3 runs (113 atoms): 40 to 61 s each on one shared H100.", "search for poses with the learned potential PET-MAD-S 1.6.0 and D3 (113 atoms): 2,267 s on 16 vCPUs (AMD EPYC).", "r²SCAN+rVV10 relaxation, with the learned potential PET-MAD choosing the steps (64 atoms): 87 s on 16 vCPUs (AMD EPYC).", "r²SCAN+rVV10 single point, with a search for lower electronic states (64 atoms): 551 s on 16 vCPUs (AMD EPYC).", "r²SCAN+rVV10 relaxation of a molecule in the DFT code, with the learned potential PET-MAD choosing the steps (49 atoms): 45 s on 16 vCPUs (AMD EPYC).", "r²SCAN+rVV10 single point of a molecule in the DFT code, with a search for lower electronic states (49 atoms): 56 s on 16 vCPUs (AMD EPYC).", "r²SCAN+rVV10 relaxation, with the learned potential PET-MAD choosing the steps, 8 runs (113 atoms): 199 to 521 s each on 32 vCPUs (AMD EPYC, Intel Xeon).", "r²SCAN+rVV10 single point, with a search for lower electronic states, 9 runs (113 atoms): 400 to 1,572 s each on 32 vCPUs (AMD EPYC, Intel Xeon).", "search for the step's paths with the learned potential PET-MAD and D3(BJ), 2 runs (113 atoms): 3,774 to 4,724 s each on 16 vCPUs (AMD EPYC, Intel Xeon).", "r²SCAN+rVV10 search for saddles and their ends in the DFT code, with the learned potential PET-MAD choosing the steps, 2 runs (113 atoms): 2,888 to 3,356 s each on 32 vCPUs (AMD EPYC, Intel Xeon).", "rev-vdW-DF2 single point, with a search for lower electronic states, 3 runs (113 atoms): 430 to 1,656 s each on 32 vCPUs (AMD EPYC, Intel Xeon).", "optB88-vdW single point, with a search for lower electronic states, 3 runs (113 atoms): 262 to 1,262 s each on 32 vCPUs (AMD EPYC, Intel Xeon).", "RPBE single point, with a search for lower electronic states, 3 runs (113 atoms): 255 to 1,197 s each on 32 vCPUs (AMD EPYC, Intel Xeon).", "rev-vdW-DF2 single point of a molecule in the DFT code, with a search for lower electronic states (49 atoms): 45 s on 16 vCPUs (AMD EPYC).", "optB88-vdW single point of a molecule in the DFT code, with a search for lower electronic states (49 atoms): 45 s on 16 vCPUs (AMD EPYC).", "RPBE single point of a molecule in the DFT code, with a search for lower electronic states (49 atoms): 30 s on 16 vCPUs (AMD EPYC).", "rev-vdW-DF2 single point, with a search for lower electronic states (64 atoms): 247 s on 16 vCPUs (AMD EPYC).", "optB88-vdW single point, with a search for lower electronic states (64 atoms): 257 s on 16 vCPUs (AMD EPYC).", "RPBE single point, with a search for lower electronic states (64 atoms): 240 s on 16 vCPUs (AMD EPYC).", "rev-vdW-DF2 single points on 3 structures in the DFT code, with a search for lower electronic states, 2 runs (113 atoms): 951 to 1,602 s each on 32 vCPUs (AMD EPYC, Intel Xeon).", "optB88-vdW single points on 3 structures in the DFT code, with a search for lower electronic states, 2 runs (113 atoms): 1,757 to 1,763 s each on 32 vCPUs (Intel Xeon).", "RPBE single points on 3 structures in the DFT code, with a search for lower electronic states, 2 runs (113 atoms): 1,596 to 3,179 s each on 32 vCPUs (Intel Xeon).", "r²SCAN+rVV10 force constants by finite differences in the DFT code, 20 runs (113 atoms): 3,193 to 13,365 s each on 32 vCPUs (AMD EPYC, Intel Xeon).", "r²SCAN+rVV10 force constants by finite differences in the DFT code, 3 runs (49 to 64 atoms): 932 to 1,518 s each on 16 vCPUs (AMD EPYC, Intel Xeon)."]}